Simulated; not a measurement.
{"formula": "Ba2OSe", "space_group": "Pmn2_1", "property": "point defect", "of": {"defect": "Se vacancy"}, "method": {"name": "HSE06 supercell at one k-point, with the atoms held where r²SCAN+rVV10 left them after a search in PBEsol, and corrected for its size", "program": "VASP 6.6.1, with our DFT code for the band gap and the permittivities, and pydefect 0.10.1 for the correction", "known_error": "Seven anion vacancies' levels were 0.5 eV from measured ones on average."}, "notes": ["Charges from +2 to 0 were calculated, in a supercell of 48 atoms whose images lie 10.7 Å apart. There, at one mean-value k-point, away from Γ, VASP relaxed five defect structures with PBEsol, and then, with r²SCAN+rVV10, the best at each charge that the defect held. A relaxation stops, often at its first step in the second functional, once it is predicted to gain under 4 meV more in the first or 8 meV in the second, and that gain is counted. One that runs out of steps may have up to 50 meV left. The size correction (after Kumagai and Oba) uses a static permittivity of 13 to 22 by axis.", "The remaining notes are on the crystal's structure and ground state.", "The gap in r²SCAN+rVV10 is typically 20 to 30% too narrow, by our tests."], "caution": "Some of these results are doubtful; see the notes after them.", "structure": {"cell": {"a": 4.107, "b": 8.483, "c": 6.553}, "sites": [["Ba", "2a", 0, 0.07, 0], ["Ba", "2a", 0, 0.6508, 0.0856], ["O", "2a", 0, 0.1251, 0.6207], ["Se", "2a", 0, 0.6479, 0.5933]], "relaxed_in": "r²SCAN+rVV10", "starting_structure": "a calculated one from the Open Quantum Materials Database"}, "values": {"host_band_gap_eV": 2.9, "stable_charges": [2, 1, 0], "further_charges_may_be_stable": true, "transition_levels": [{"charges": "+2/+1", "above_valence_band_eV": 1.59, "below_conduction_band_eV": 1.31}, {"charges": "+1/0", "above_valence_band_eV": 2.57, "below_conduction_band_eV": 0.33}]}, "ground_state": {"method": "r²SCAN+rVV10", "program": "our DFT code", "energy_above_hull_meV_per_atom": 104, "magnetic_order": "none"}, "notes_on_the_results": {"notes": ["VASP then ran HSE06 on three of the defect's structures and on the perfect cell, with the atoms held. Those are the states that were stable in r²SCAN or might become so, and the hybrid hasn't tested any other charge. The valence-band top is the perfect cell's highest level, moved by r²SCAN's step from its k-point to the true top, and the gap of 2.9 eV is HSE06's by our DFT code.", "As the Fermi level rises through the gap, the defect's charge goes from +2 to +1, then 0. (+2/+1) lies 1.59 eV above the valence-band top and 1.31 eV below the conduction-band bottom. (+1/0) lies 2.57 eV above the valence-band top and 0.33 eV below the conduction-band bottom. No negative state was found to be stable in the gap.", "Counting from the valence-band top, the study from r²SCAN+rVV10's energies, in the same gap, has (+2/+1) at 1.47 eV; (+1/0) at 2.59 eV.", "At a charge of +2, its 6 nearest Ba (at first 3.21 to 3.33 Å away) move about 0.15 Å outwards. At a charge of +1, with one unpaired electron and 73% of the atoms' spin on six Ba, its 6 nearest Ba (at first 3.21 to 3.33 Å away) move by under 0.05 Å on average. At a charge of 0, its 6 nearest Ba (at first 3.21 to 3.33 Å away) move about 0.05 Å inwards.", "No run was made at a negative charge, since the search stops where PBEsol shows no level of the defect's own for more electrons, so such a state isn't ruled out.", "HSE06 often makes so wide a gap too narrow, by a few tenths of an eV or, in the widest, by over 2 eV, so levels may lie further from one edge or both than is given, and one just inside the true gap may be missed.", "The remaining notes are on the crystal's structure and ground state.", "Another structure of this formula, one built by analogy with a form of Ba₂OTe, in space group P4/nmm, lies 75 meV per atom below the crystal."]}, "run_times": {"this_property": ["Our DFT code, r²SCAN single point, 2 runs (8 atoms): 15 s (54 k-points) and 27 s (168 k-points) on 4 vCPUs (Intel Xeon).", "Our DFT code, r²SCAN single point with band energies, 3 runs (8 atoms): from 15 s (54 k-points, bands at 4 k-points) to 45 s (54 k-points, bands at 84 k-points) on 4 vCPUs (Intel Xeon), summing to 77 s.", "Our DFT code, HSE06 single point with band energies (8 atoms, 54 k-points, bands at 4 k-points): 80 s on 16 vCPUs (Intel Xeon).", "Our DFT code, r²SCAN DFPT Γ-point phonons, permittivity and Born charges with their ground state (8 atoms, 72 k-points, further k-points of its own for the field's response): 55 s on 16 vCPUs (Intel Xeon).", "pydefect, finite-size charge corrections, 7 runs: 2 s each on 4 vCPUs, summing to 14 s.", "Its runs, timed or not, include those on the perfect crystal, and the semilocal search for the defect's structures."]}}